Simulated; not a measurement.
{"material": "amorphous SiO₂/largely crystalline HfO₂ with an oxide layer of 50% B and 50% Ca, at 10.9×10¹⁴ cations/cm²", "family": "thinner and thicker dipole layers between amorphous silica and largely crystalline hafnia", "design": {"dopant": "B", "codopant": "Ca", "share": 50, "cations": 12}, "added_cations_1e14_per_cm2": {"B": 5.44, "Ca": 5.44}, "method": "Learned potentials made this structure. NEP89 quenched the two films, and PET-MAD relaxed them, and then, with every mass set to 25 u, melted the middle of the stack at 5000 K, held it at 3200 K for 4.5 ps, cooled it to 1400 K in 9 ps and then to 100 K, and relaxed it. r²SCAN at 500 eV (PAW, Γ point, dipole correction) then relaxed it for up to 12 steps, towards 0.12 eV/Å. Atoms tagged 0 stayed where the potentials put them, and those tagged 2 moved as one body. The undoped stacks' and crystalline oxides' values were calculated beforehand in the DFT code, with the same PAW files. A threshold shift is the vacuum step of a blank, which is the same stack with a layer of HfO₂, less this stack's. The blank's layer has as many cations as this one. What HSE06 adds to the blank is taken from a blank with eight. No cell was tested for whether bonds still join the silica to the hafnia.", "check_against_measurements": "At this dose the method failed its check. With La, Al and Y, mean shifts from the blank were 0.37 V off, where predicting no shift gives 0.29, though the three came out in the measured order. From the stack with no layer, which wasn't the check's zero, they were 0.20 V off. The measured values were interpolated or scaled from other doses, and the other elements and quantities are unchecked at this one. No measured shift was compared for B. No measured shift was compared for Ca.", "limits": "There is no silicon channel, gate metal or fixed charge, and the layer was put at the interface by hand. The potentials have no explicit long-range electrostatics. PET-MAD's energies favour large dipoles more than r²SCAN's do, so it probably exaggerates differences between layers. The slab's free faces can set its gap. The melt's height is fixed by an assumed volume for each oxide, which the added thickness mostly repeats.", "note": "This is one small glass. Its step scatters from glass to glass by 0.6 to 1.2 V, depending on the layer, so only the mean of many is a prediction. A state's shares are as the DFT code divides it among the atoms, and another division would give other shares.", "zero_of_the_shifts": "The blank only adds HfO₂ to HfO₂, which should shift nothing, yet its vacuum step lies 0.41 ± 0.05 V from that of the stack with no layer, for an unknown cause. So the zero of these shifts is unsure by about that much, and those from the blank were mostly more negative than the measured ones.", "threshold_shift_of_all_cells_V": {"mean": -0.853, "standard_error": 0.074, "cells": 128, "mean_from_the_stack_with_no_layer": -0.443}, "r2SCAN": {"vacuum_step_hafnia_less_silica_eV": 0.03, "slab_gap_eV": 4.201, "highest_filled_state_shares": {"O": 0.95, "Si": 0.0, "Hf": 0.04, "Ca": 0.0, "B": 0.0}, "lowest_empty_state_shares": {"O": 0.68, "Si": 0.21, "Hf": 0.01, "Ca": 0.09, "B": 0.01}, "threshold_shift_V": -1.686, "largest_force_left_eV_per_angstrom": 0.097, "dopants": {"B": {"effective_coordination_number": 2.92, "oxygen_bond_angstrom": 1.376, "share_of_its_oxygens_on_Si": 0.24, "share_of_its_oxygens_on_Hf": 0.53}, "Ca": {"effective_coordination_number": 4.84, "oxygen_bond_angstrom": 2.354, "share_of_its_oxygens_on_Si": 0.35, "share_of_its_oxygens_on_Hf": 0.48}}, "Si_O_Si_bridges": 45, "oxygens_on_one_Si": 7, "O_O_bonds": 0}, "structure_from_the_learned_potentials": {"cell_angstrom": [10.5, 10.5, 30.0], "elements": "O Si O O Si O O O O O O O Si Si O O Si Si O O Si O O O O O O Si Si O Si Si O Si Si Si O Si O O O Si Si O O O O O Si Si O O Si Si O O O O O O Si O O O O Si O O O O Si O O O O Hf O O Hf O O O O O O O Hf O O O O O O Hf O O O O Hf O O O Hf Hf O O Hf Hf O O O O O O O O Hf O Hf O Hf Hf O Hf O Hf O Hf O Hf Hf O Hf O O Hf O Hf Hf O O Hf O Hf Ca O Ca B Ca O O B B B O O Ca O O O O O B O Ca Ca B O O O O", "tags": "111010100010011100000100100111111011000101011111000100100001010010110010122222112211112221212122112212111122211111121222122221212111212122211211111111111111111111111111111", "positions_angstrom": [[2.171, 5.538, 10.238], [2.511, 6.612, 11.405], [10.317, 1.528, 10.897], [10.174, 3.996, 5.477], [6.095, 1.861, 11.938], [6.128, 1.006, 5.954], [5.665, 1.711, 10.38], [4.032, 7.667, 8.578], [0.287, 7.834, 7.792], [8.171, 8.088, 8.142], [5.59, 0.443, 12.58], [9.475, 1.37, 5.868], [5.433, 10.312, 6.849], [3.075, 4.235, 9.813], [9.883, 8.507, 10.117], [8.758, 10.098, 11.805], [9.619, 8.668, 8.542], [2.504, 10.096, 7.11], [2.319, 4.42, 5.855], [2.261, 8.677, 6.308], [0.765, 8.012, 6.248], [6.835, 7.142, 10.133], [1.303, 0.606, 6.737], [10.314, 9.224, 5.637], [8.461, 7.434, 12.136], [5.412, 8.695, 6.531], [7.575, 3.194, 5.778], [0.299, 2.27, 13.907], [4.922, 9.482, 12.229], [4.332, 4.224, 10.832], [6.902, 7.092, 11.739], [8.759, 1.049, 11.093], [10.148, 4.072, 10.098], [4.936, 7.294, 7.274], [4.922, 4.886, 12.322], [0.551, 3.018, 10.941], [6.409, 2.52, 8.081], [6.594, 1.3, 9.142], [6.242, 6.45, 7.721], [2.036, 2.978, 10.241], [8.523, 5.543, 8.7], [9.414, 8.639, 11.655], [10.264, 0.127, 6.521], [8.095, 1.001, 9.626], [0.883, 3.128, 15.174], [3.985, 6.366, 11.98], [6.486, 5.596, 12.17], [6.036, 8.301, 12.385], [9.132, 2.937, 6.185], [0.816, 5.0, 6.109], [6.099, 10.469, 8.332], [2.359, 8.078, 10.657], [6.217, 2.586, 6.456], [9.75, 4.507, 8.574], [4.754, 5.08, 13.94], [9.269, 3.171, 7.789], [0.504, 5.069, 7.707], [4.152, 6.164, 6.397], [0.719, 6.55, 5.544], [4.405, 9.547, 10.63], [3.755, 4.588, 6.628], [0.596, 3.231, 12.568], [2.544, 9.824, 8.702], [3.454, 4.271, 8.192], [1.436, 6.59, 12.646], [7.463, 6.754, 8.714], [5.601, 3.201, 12.651], [7.746, 1.953, 11.974], [3.888, 0.28, 6.708], [4.923, 3.544, 6.129], [3.407, 8.76, 9.604], [9.679, 10.195, 7.984], [0.753, 9.439, 18.098], [2.84, 2.431, 22.503], [0.114, 2.422, 22.698], [4.244, 7.672, 22.994], [2.872, 0.674, 24.454], [8.124, 0.674, 24.455], [10.449, 4.158, 19.241], [5.879, 0.995, 17.018], [0.108, 5.919, 22.702], [8.118, 4.173, 24.469], [9.185, 2.487, 18.92], [9.178, 4.216, 20.886], [6.48, 2.416, 19.013], [5.881, 3.487, 16.833], [9.491, 4.169, 22.994], [2.868, 4.171, 24.464], [0.434, 0.668, 24.513], [1.043, 6.424, 19.245], [2.832, 5.917, 22.506], [4.001, 4.188, 20.746], [8.082, 5.917, 22.508], [7.735, 5.926, 20.378], [8.091, 2.433, 22.508], [0.115, 9.417, 22.695], [6.704, 0.637, 20.623], [6.281, 5.997, 18.607], [1.582, 2.422, 24.086], [8.121, 7.67, 24.459], [6.264, 9.401, 18.738], [5.68, 7.677, 24.523], [5.3, 4.051, 18.904], [0.032, 0.716, 18.963], [3.553, 5.406, 18.519], [3.956, 2.39, 18.838], [4.244, 4.173, 22.993], [6.833, 2.425, 24.09], [5.361, 9.422, 22.702], [8.884, 9.736, 18.76], [9.341, 0.692, 20.83], [6.658, 4.258, 20.504], [3.954, 7.354, 20.735], [8.957, 5.757, 18.746], [9.285, 7.778, 20.659], [0.43, 7.67, 24.518], [5.336, 0.768, 19.05], [5.684, 0.673, 24.516], [9.496, 7.668, 22.991], [5.677, 4.173, 24.522], [7.793, 9.452, 20.405], [4.25, 0.675, 22.99], [2.869, 7.67, 24.461], [6.828, 5.922, 24.094], [5.365, 2.426, 22.701], [7.898, 2.427, 20.424], [5.358, 5.925, 22.707], [5.062, 7.826, 19.146], [2.839, 9.42, 22.505], [2.63, 5.818, 20.368], [10.182, 7.891, 18.758], [1.105, 2.434, 19.188], [1.581, 9.418, 24.086], [1.434, 4.236, 20.696], [8.091, 9.42, 22.506], [2.65, 2.508, 20.393], [0.427, 4.169, 24.52], [9.501, 0.669, 22.988], [6.831, 9.422, 24.088], [3.991, 0.768, 20.845], [1.803, 0.354, 20.209], [1.577, 5.917, 24.09], [6.692, 7.68, 20.546], [7.791, 6.292, 16.923], [4.35, 7.052, 14.912], [2.674, 5.933, 16.272], [6.865, 4.196, 14.422], [6.276, 2.208, 16.501], [0.285, 9.866, 15.753], [0.779, 7.712, 14.675], [8.541, 5.211, 15.551], [0.524, 2.792, 16.521], [0.832, 7.617, 13.368], [8.379, 1.455, 15.04], [3.748, 9.622, 19.258], [4.063, 7.432, 17.432], [0.541, 5.523, 15.567], [6.511, 7.454, 16.011], [7.208, 2.148, 15.412], [9.185, 2.232, 14.208], [0.259, 8.654, 12.568], [8.675, 0.211, 15.421], [3.353, 6.246, 17.362], [0.353, 3.947, 17.243], [1.926, 10.228, 12.196], [7.328, 9.513, 16.716], [3.073, 10.38, 20.163], [3.662, 9.215, 13.174], [9.214, 7.717, 17.004], [0.944, 0.81, 13.816], [0.352, 1.493, 16.903]]}, "structure_after_r2SCAN": {"cell_angstrom": [10.5, 10.5, 30.0], "elements": "O Si O O Si O O O O O O O Si Si O O Si Si O O Si O O O O O O Si Si O Si Si O Si Si Si O Si O O O Si Si O O O O O Si Si O O Si Si O O O O O O Si O O O O Si O O O O Si O O O O Hf O O Hf O O O O O O O Hf O O O O O O Hf O O O O Hf O O O Hf Hf O O Hf Hf O O O O O O O O Hf O Hf O Hf Hf O Hf O Hf O Hf O Hf Hf O Hf O O Hf O Hf Hf O O Hf O Hf Ca O Ca B Ca O O B B B O O Ca O O O O O B O Ca Ca B O O O O", "tags": "111010100010011100000100100111111011000101011111000100100001010010110010122222112211112221212122112212111122211111121222122221212111212122211211111111111111111111111111111", "positions_angstrom": [[2.132, 5.498, 10.228], [2.518, 6.605, 11.35], [10.316, 1.539, 10.875], [10.174, 3.996, 5.477], [6.101, 1.872, 11.938], [6.128, 1.006, 5.954], [5.662, 1.696, 10.379], [4.032, 7.667, 8.578], [0.287, 7.834, 7.792], [8.171, 8.088, 8.142], [5.603, 0.442, 12.573], [9.475, 1.37, 5.868], [5.433, 10.312, 6.849], [3.058, 4.216, 9.788], [9.885, 8.502, 10.106], [8.753, 10.102, 11.777], [9.619, 8.668, 8.542], [2.504, 10.096, 7.11], [2.319, 4.42, 5.855], [2.261, 8.677, 6.308], [0.765, 8.012, 6.248], [6.843, 7.176, 10.122], [1.303, 0.606, 6.737], [10.314, 9.224, 5.637], [8.489, 7.44, 12.131], [5.412, 8.695, 6.531], [7.575, 3.194, 5.778], [0.491, 2.331, 13.772], [4.953, 9.482, 12.213], [4.308, 4.197, 10.804], [6.934, 7.096, 11.725], [8.761, 1.061, 11.084], [10.148, 4.071, 10.084], [4.936, 7.294, 7.274], [4.919, 4.907, 12.254], [0.59, 3.005, 10.858], [6.409, 2.52, 8.081], [6.594, 1.3, 9.142], [6.242, 6.45, 7.721], [2.034, 2.931, 10.088], [8.523, 5.543, 8.7], [9.43, 8.654, 11.642], [10.264, 0.127, 6.521], [8.099, 1.016, 9.613], [1.113, 3.202, 14.997], [4.028, 6.4, 11.823], [6.505, 5.592, 12.103], [6.068, 8.307, 12.366], [9.132, 2.937, 6.185], [0.816, 5.0, 6.109], [6.099, 10.469, 8.332], [2.342, 8.072, 10.615], [6.217, 2.586, 6.456], [9.75, 4.507, 8.574], [4.711, 5.149, 13.842], [9.269, 3.171, 7.789], [0.504, 5.069, 7.707], [4.152, 6.164, 6.397], [0.719, 6.55, 5.544], [4.401, 9.549, 10.624], [3.755, 4.588, 6.628], [0.789, 3.281, 12.44], [2.544, 9.824, 8.702], [3.454, 4.271, 8.192], [1.47, 6.613, 12.61], [7.463, 6.754, 8.714], [5.597, 3.219, 12.616], [7.748, 1.959, 11.962], [3.888, 0.28, 6.708], [4.923, 3.544, 6.129], [3.408, 8.759, 9.596], [9.679, 10.195, 7.984], [0.892, 9.576, 17.871], [2.98, 2.614, 22.213], [0.255, 2.605, 22.408], [4.385, 7.855, 22.703], [3.013, 0.857, 24.164], [8.264, 0.857, 24.164], [10.584, 4.327, 18.994], [5.98, 1.12, 16.729], [0.248, 6.102, 22.412], [8.258, 4.356, 24.179], [9.312, 2.662, 18.658], [9.3, 4.405, 20.598], [6.61, 2.581, 18.709], [5.984, 3.599, 16.522], [9.631, 4.352, 22.704], [3.008, 4.354, 24.174], [0.574, 0.85, 24.223], [1.18, 6.594, 18.97], [2.972, 6.1, 22.216], [4.139, 4.358, 20.46], [8.222, 6.1, 22.218], [7.86, 6.096, 20.104], [8.231, 2.616, 22.218], [0.255, 9.6, 22.404], [6.831, 0.806, 20.332], [6.402, 6.151, 18.297], [1.722, 2.605, 23.796], [8.261, 7.853, 24.169], [6.385, 9.566, 18.444], [5.82, 7.86, 24.233], [5.424, 4.21, 18.635], [0.164, 0.869, 18.73], [3.665, 5.525, 18.253], [4.087, 2.552, 18.562], [4.384, 4.356, 22.703], [6.973, 2.608, 23.8], [5.501, 9.604, 22.411], [9.012, 9.91, 18.487], [9.467, 0.866, 20.549], [6.784, 4.427, 20.214], [4.09, 7.526, 20.436], [9.091, 5.953, 18.462], [9.407, 7.949, 20.383], [0.57, 7.853, 24.228], [5.468, 0.931, 18.772], [5.824, 0.856, 24.226], [9.636, 7.851, 22.7], [5.817, 4.356, 24.232], [7.918, 9.617, 20.125], [4.39, 0.858, 22.699], [3.009, 7.853, 24.171], [6.968, 6.105, 23.803], [5.506, 2.609, 22.41], [8.017, 2.597, 20.139], [5.498, 6.108, 22.417], [5.178, 8.0, 18.85], [2.979, 9.603, 22.215], [2.763, 5.989, 20.099], [10.299, 8.039, 18.492], [1.227, 2.6, 18.937], [1.721, 9.6, 23.796], [1.573, 4.41, 20.428], [8.231, 9.603, 22.216], [2.787, 2.679, 20.115], [0.567, 4.352, 24.23], [9.641, 0.852, 22.698], [6.971, 9.605, 23.798], [4.121, 0.934, 20.555], [1.932, 0.513, 19.939], [1.717, 6.1, 23.8], [6.812, 7.846, 20.241], [7.917, 6.483, 16.658], [4.391, 7.199, 14.76], [2.748, 6.02, 16.038], [6.851, 4.336, 14.351], [6.397, 2.321, 16.226], [0.392, 9.942, 15.603], [0.908, 7.823, 14.601], [8.634, 5.364, 15.304], [0.663, 2.903, 16.32], [0.908, 7.684, 13.305], [8.535, 1.568, 14.808], [3.872, 9.784, 18.974], [4.121, 7.558, 17.16], [0.67, 5.574, 15.308], [6.596, 7.601, 15.739], [7.369, 2.267, 15.168], [9.382, 2.349, 14.023], [0.306, 8.692, 12.498], [8.809, 0.311, 15.147], [3.429, 6.357, 17.118], [0.446, 4.072, 16.993], [2.014, 10.236, 12.104], [7.42, 9.66, 16.417], [3.201, 10.542, 19.885], [3.698, 9.186, 13.152], [9.306, 7.928, 16.723], [1.098, 0.858, 13.68], [0.449, 1.61, 16.688]]}, "run_times": ["melt and quench of 2 cells with the learned potential PET-MAD, 64 runs (171 atoms): 2,069 to 6,524 s each on 4 vCPUs (AMD EPYC, Intel Xeon).", "r²SCAN relaxation, 128 runs (171 atoms): 123 to 849 s each on 16 vCPUs (AMD EPYC, Intel Xeon).", "HSE06 single point, 4 runs (171 atoms): 473 to 707 s each on 16 vCPUs (AMD EPYC)."]}